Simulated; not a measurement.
{"formula": "Rb2S3", "space_group": "Cmc2_1", "property": "Seebeck coefficient against doping and temperature", "of": {"carriers": "holes"}, "method": {"name": "Boltzmann equation at a constant relaxation time, on HSE06's bands with spin–orbit coupling, as our own script fitted them to its levels and r²SCAN's", "program": "The DFT code and BoltzTraP2 26.3.1", "known_error": "In our only tests with gaps over 1 eV in r²SCAN, on three oxides and TiCoSb, whose gaps reach 2.2 eV, it fell short of all 14 measured coefficients, typically by a third."}, "notes": ["BoltzTraP2 interpolated the bands from 225 k-points that symmetry leaves distinct, and misses further points near the edges by about 1 meV.", "Each mass is that of one parabolic band with as many holes and the same conductivity or Seebeck coefficient.", "The values without an axis are for grains of all orientations side by side.", "While one sign of carrier conducts, the coefficient depends on how the relaxation time changes with energy, and not on its length. The second set of values has scattering in proportion to the density of states, which in doped crystals missed measurements by more, nearly always falling short, and sometimes had the wrong sign.", "The highest power factor is sought among the dopings of 10¹⁷ to 10²¹ per cm³ that give the coefficient the carriers' own sign, and leave the Fermi level within 0.5 eV of the gap.", "Doping only moves the Fermi level in the static crystal's bands, which is crude at 10²¹ per cm³. Phonon drag and polarons are left out, and whether the crystal can be so doped or so heated isn't calculated.", "The remaining notes are on the crystal's structure and ground state.", "The gap in r²SCAN+rVV10 is typically 20 to 30% too narrow, by our tests."], "caution": "The crystal's structure or ground state is in some doubt; see the notes after the results.", "values": {"net_doping_per_cm3": [1e+18, 1e+19, 1e+20, 1e+21], "seebeck_coefficient_microvolt_per_K": {"300 K": [697, 499, 302, 110], "600 K": [753, 555, 356, 157], "900 K": [780, 581, 382, 182]}, "seebeck_coefficient_with_scattering_by_density_of_states_microvolt_per_K": {"300 K": [648, 450, 256, 78], "600 K": [723, 525, 326, 131], "900 K": [760, 562, 364, 165]}, "seebeck_coefficient_by_axis_microvolt_per_K": {"a": {"300 K": [683, 484, 286, 89], "600 K": [737, 539, 340, 140], "900 K": [769, 570, 372, 172]}, "b": {"300 K": [703, 504, 308, 117], "600 K": [758, 559, 361, 161], "900 K": [783, 584, 386, 184]}, "c": {"300 K": [707, 509, 312, 121], "600 K": [762, 563, 365, 165], "900 K": [785, 586, 388, 186]}}, "conductivity_over_relaxation_time_1e18_per_ohm_m_s": {"300 K": [0.006, 0.06, 0.58, 4.7], "600 K": [0.0036, 0.036, 0.35, 3.0], "900 K": [0.0024, 0.024, 0.24, 2.1]}, "conductivity_over_relaxation_time_by_axis_1e18_per_ohm_m_s": {"a": {"300 K": [0.0068, 0.067, 0.65, 4.8], "600 K": [0.0035, 0.035, 0.35, 2.8], "900 K": [0.0022, 0.022, 0.22, 1.9]}, "b": {"300 K": [0.0023, 0.023, 0.23, 1.9], "600 K": [0.0015, 0.015, 0.14, 1.2], "900 K": [0.00099, 0.0099, 0.098, 0.87]}, "c": {"300 K": [0.0088, 0.088, 0.87, 7.4], "600 K": [0.0057, 0.057, 0.56, 4.9], "900 K": [0.0039, 0.039, 0.39, 3.5]}}, "fermi_level_below_the_valence_band_top_eV": {"300 K": [-0.15, -0.09, -0.03, 0.05], "600 K": [-0.37, -0.25, -0.13, 0.01], "900 K": [-0.6, -0.42, -0.24, -0.05]}, "conductivity_mass_in_electron_masses": {"300 K": [4.7, 4.7, 4.8, 6.0], "600 K": [7.9, 7.9, 8.0, 9.5], "900 K": [12, 12, 12, 14]}, "seebeck_mass_in_electron_masses": {"300 K": [4.9, 4.8, 4.8, 4.0], "600 K": [3.7, 3.7, 3.7, 3.3], "900 K": [3.1, 3.1, 3.0, 2.7]}, "highest_power_factor_over_relaxation_time_1e10_W_per_m_K2_s": {"300 K": 7.4, "600 K": 7.8, "900 K": 6.9}, "doping_at_that_power_factor_per_cm3": {"300 K": 4e+20, "600 K": 7e+20, "900 K": 8e+20}, "seebeck_coefficient_at_that_power_factor_microvolt_per_K": {"300 K": 185, "600 K": 194, "900 K": 202}, "gap_of_these_bands_eV": 2.39}, "structure": {"cell": {"a": 7.449, "b": 10.387, "c": 7.616}, "sites": [["Rb", "4a", 0, 0.0733, 0], ["Rb", "4a", 0, 0.3957, 0.2258], ["S", "4a", 0, 0.2949, 0.6869], ["S", "8b", 0.2248, 0.3383, 0.8406]], "relaxed_in": "r²SCAN+rVV10", "starting_structure": "a measured one from the Crystallography Open Database"}, "ground_state": {"method": "r²SCAN+rVV10", "program": "dft", "energy_above_hull_meV_per_atom": 0, "magnetic_order": "none"}, "notes_on_the_results": {"notes": ["The bands are r²SCAN's, corrected by a fit to HSE06's own levels at 39 k-points. Near the edges the fit misses a point that is left out of it by about 2 meV, on average.", "The bands have a gap of 2.39 eV, against a gap of 1.61 eV in r²SCAN with spin–orbit coupling.", "Within 0.3 eV of their top, the valence bands have maxima at a point near k = (0.65, 0.02, 0) (2 valleys) and at the zone-boundary point k = (0, 0, 0.5) (one valley, 0.16 eV lower). Here k is in the reciprocal axes of the conventional cell. Valleys with a barrier of under 15 meV between them count as one.", "The remaining notes are on the crystal's structure and ground state.", "Learned potentials relaxed some other structures of this formula and put them higher, and DFT didn't calculate them, so one may still be lower."]}, "run_times": {"this_property": ["r²SCAN single point, 2 runs (10 atoms): 7 s (36 k-points) and 15 s (128 k-points) on 4 vCPUs (Intel Xeon 6975P-C).", "r²SCAN single point with band energies, 3 runs (10 atoms, 36 k-points): from 6 s (bands at 7 k-points) to 18 s (bands at 11 k-points) on 4 vCPUs, summing to 35 s.", "r²SCAN+SOC single point with band energies, 4 runs (10 atoms, 36 k-points): from 8 s (bands at 8 k-points) to 34 s (bands at 131 k-points) on 16 vCPUs (Intel Xeon), summing to 1.7 min.", "r²SCAN+SOC single point with band energies (10 atoms, 36 k-points, bands at 3 k-points): 28 s on 4 vCPUs (Intel Xeon).", "Gaussian-process model of a hybrid's correction to the bands, 3 runs: 1 to 2 s each on 4 vCPUs, summing to 5 s.", "HSE06+SOC single point with band energies, 2 runs (10 atoms, 3×3×3 k-mesh, light settings): 1.8 min (bands at 18 k-points) and 1.9 min (bands at 13 k-points) on 16 vCPUs (Intel Xeon).", "BoltzTraP2, band interpolation and Boltzmann transport (10 atoms, 12 bands, 225 irreducible k-points): 4 s on 4 vCPUs (Intel Xeon).", "BoltzTraP2, band interpolation and search for valleys (10 atoms, 12 bands, 225 irreducible k-points): 3 s on 4 vCPUs (Intel Xeon).", "Together these used 92 vCPU-minutes."]}}